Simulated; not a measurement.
{"formula": "NaRaTiNbO6", "space_group": "F-43m", "property": "spin–orbit splittings at the band edges", "method": {"name": "r²SCAN with spin–orbit coupling", "program": "dft", "known_error": "In our tests on 11 semiconductors with no atom heavier than tellurium, r²SCAN's split-off energies were typically 5% under the measured ones (in Carrier and Wei, arXiv:cond-mat/0403409), while its gaps are usually too narrow, and its spin splittings have had only one test against measurement (Sakano et al., arXiv:1205.3005)."}, "notes": ["The bands, and so the gap, were made self-consistent with spin–orbit coupling, with no atom moved.", "The remaining notes are on the crystal's structure and ground state.", "Nearly all the compounds of Ra from which the hull is built are copies of like elements' compounds, so a missing competing phase is likelier than usual.", "The gap in r²SCAN is typically 20 to 30% too narrow, by our tests."], "values": {"r²SCAN_gap_without_the_coupling_eV": 2.05, "r²SCAN_gap_with_the_coupling_eV": 2.02, "valence_top_at": "Γ", "conduction_bottom_at": "Γ", "valence_split_off_energy_eV": 0.017, "valence_spin_splitting_meV": 0, "conduction_split_off_energy_eV": 0.07, "conduction_spin_splitting_meV": 0}, "structure": {"cell": {"a": 8}, "sites": [["Na", "4a", 0, 0, 0], ["Ra", "4b", 0.5, 0.5, 0.5], ["Ti", "4c", 0.25, 0.25, 0.25], ["Nb", "4d", 0.75, 0.75, 0.75], ["O", "24g", 0.0009, 0.25, 0.25]], "relaxed_in": "r²SCAN", "starting_structure": "a guess, made by putting other elements into another crystal's structure, with its cell estimated from like compounds, by learned potentials and a fit to DFT's volumes"}, "ground_state": {"method": "r²SCAN", "program": "dft", "energy_above_hull_meV_per_atom": 53, "magnetic_order": "none"}, "notes_on_the_results": {"notes": ["Without the coupling, the valence edge at Γ is a threefold level. With it, the edge there is fourfold, counting spins, and a twofold level lies 17 meV lower, which is the split-off energy.", "Without the coupling, the conduction edge at Γ is a threefold level. With it, the edge there is fourfold, counting spins, and a twofold level lies 70 meV higher, which is the split-off energy.", "Spins at the valence edge: the band's two branches lie within 1 meV of each other. At Γ the level is fourfold, or nearly, so no one linear coefficient describes it.", "Spins at the conduction edge: the band's two branches lie within 1 meV of each other. At Γ the level is fourfold, or nearly, so no one linear coefficient describes it."]}, "run_times": {"this_property": ["r²SCAN+SOC single point with band energies (10 atoms, 4×4×4 k-mesh, with a search for the band edges over many further k-points): 16 s on 16 vCPUs (AMD EPYC)."]}}